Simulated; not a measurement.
{"formula": "Mn2BrCl4", "space_group": "Fdd2", "property": "orbital make-up of the electronic states", "method": {"name": "r²SCAN+U+rVV10 (U = 1.7 eV on Mn), with Löwdin's projections of the states", "program": "our DFT code", "known_error": "In our tests on eleven compounds of Cr to Ni, VASP's U, which acts on other orbitals than our DFT code's, gave the d states 1 to 9 points more of the valence edge, in one made the lowest empty state another band's, and moved the d states' centre up by up to 0.4 eV and the anion's p down by up to 0.6 in the five where those were compared, while another choice of orbitals often changes a share by 10 to 60% of itself."}, "notes": ["Our DFT code projects the states on free atoms' orbitals, made orthogonal by Löwdin's method, and our own script averages over energy, so counts and shares are approximate.", "A shell's centre is the mean energy of the middle 80% of its filled states, over all its element's atoms, and its marks are the means around their 10% and 90% points. Its count includes its share of the bonds, so a formally empty shell has one too.", "Energies are from the Fermi level, and states are counted down to −12 eV, or −17 for Br 4p and Cl 3p. A shell may have gaps between its marks, so its centre is a mean and needn't be a level. Weight in a distant band can pull a mark far out, and the centre too.", "The U lowers the filled states of the shell that it acts on and raises the empty ones, so these figures depend on its size.", "Densities of states are of both spins, and are converged to about 5%, except beside narrow peaks and in dips. Those at the Fermi level are averaged over about 0.1 eV, so beside a steep edge they take in its tail.", "The rest of the states lies in shells that aren't named, such as most elements' outer s, or in no orbital, as between the atoms. Most metals' empty p shells aren't projected on, so their neighbours' counts and shares take in part of that weight.", "These states are calculated without spin–orbit coupling, which would split Br 4p.", "The remaining notes are on the crystal's structure and ground state.", "r²SCAN+U+rVV10 can choose the wrong magnetic order, or give one to a crystal that really has none."], "caution": "The crystal's structure or ground state is in some doubt; see the notes after the results.", "structure": {"cell": {"a": 12.386, "b": 16.221, "c": 6.694}, "sites": [["Mn", "16b", 0.1292, 0.0782, 0], ["Br", "8a", 0, 0, 0.2214], ["Cl", "16b", 0.0417, 0.104, 0.6814], ["Cl", "16b", 0.0415, 0.2, 0.139]], "relaxed_in": "r²SCAN+U+rVV10 (U = 1.7 eV on Mn)", "starting_structure": "a calculated one from the Alexandria database"}, "values": {"filled_shells": {"Mn 3d": {"electrons_per_atom": 5.1, "centre_eV": -3.62, "lower_mark_eV": -4.7, "upper_mark_eV": -1.4}, "Br 4p": {"electrons_per_atom": 5.4, "centre_eV": -2.04, "lower_mark_eV": -4.2, "upper_mark_eV": -0.6}, "Cl 3p": {"electrons_per_atom": 5.5, "centre_eV": -2.6, "lower_mark_eV": -4.5, "upper_mark_eV": -1.0}}, "states_at_the_fermi_level_per_eV_per_atom": 0.17, "mean_states_per_eV_per_atom_in_ranges_from_the_fermi_level": {"−1.5 to 0 eV": 0.8, "−0.3 to 0 eV": 0.32, "0 to 0.3 eV": 0.22, "0 to 1.5 eV": 0.095}, "shares_at_the_fermi_level_percent": {"Cl 3p": 45, "Mn 3d": 32, "Br 4p": 20, "the rest": 2}, "states_at_the_fermi_level_per_eV_per_atom_of_its_element": {"Mn 3d": 0.19, "Br 4p": 0.25, "Cl 3p": 0.14}}, "ground_state": {"method": "r²SCAN+U+rVV10", "program": "our DFT code", "energy_above_hull_meV_per_atom": 126, "magnetic_order": "antiferromagnetic"}, "notes_on_the_results": {"notes": ["Within 1.5 eV of the Fermi level the density of states, per eV and atom and averaged over about 0.1 eV, is highest (1.32) at the lower end of that range. Within 1.5 eV of the Fermi level it is lowest (0.000) at the upper end of that range.", "The remaining notes are on the crystal's structure and ground state.", "The electrons with a U may settle in several states, and this is the lowest that a search found in this cell.", "The crystal comes out as a metal with its U, which suits insulators: a U favours moments, and an order of charges or orbitals that would open a gap can be missed."]}, "run_times": {"this_property": ["Our DFT code, r²SCAN+U+rVV10 single point with density of states (14 atoms, 7×7×7 k-mesh, 12×12×12 k-mesh for the density of states, spin-polarised): 11 min on 16 vCPUs (Intel Xeon)."]}}